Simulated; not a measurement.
{"formula": "Mg2Pt4Cu3", "space_group": "C2/m", "property": "plasma frequency and Fermi velocity", "method": {"name": "r²SCAN", "program": "The DFT code and BoltzTraP2 26.3.1", "known_error": "In our tests on 28 metals, its plasma frequencies missed the measured ones by 13% in the median and were mostly too high, most of all in the magnets Fe and FeSn, at 1.7 and 2.6 times the measured."}, "notes": ["BoltzTraP2 interpolated the bands from 1214 irreducible k-points. The sums over the Fermi surface are at 300 K, without spin–orbit coupling. The plasma frequency is Drude's, unscreened. All electrons are taken to have one mean free path λ, which isn't calculated. Correlations that make electrons heavier are left out."], "values": {"plasma_frequency_eV": 5.22, "rms_fermi_velocity_1e5_m_per_s": 6.96, "resistivity_times_mean_free_path_1e-16_ohm_m2": 13.4, "lowest_plasma_frequency_eV": 4.91, "highest_plasma_frequency_eV": 5.74, "resistivity_times_mean_free_path_along_best_axis_1e-16_ohm_m2": 11.6, "resistivity_times_mean_free_path_along_worst_axis_1e-16_ohm_m2": 15.2}, "structure": {"cell": {"a": 8.4, "b": 3.934, "c": 8.102, "beta": 107.29}, "sites": [["Mg", "4i", 0.3263, 0, 0.777], ["Pt", "4i", 0.014, 0, 0.3397], ["Pt", "4i", 0.3374, 0, 0.1123], ["Cu", "2a", 0, 0, 0], ["Cu", "4i", 0.3432, 0, 0.4468]], "relaxed_in": "r²SCAN", "starting_structure": "a calculated one from the Alexandria database"}, "ground_state": {"method": "r²SCAN", "program": "dft", "energy_above_hull_meV_per_atom": 59, "magnetic_order": "none"}, "notes_on_the_results": {"notes": ["The plasma frequency is 5.74 eV at 2° from [10−1], 4.97 at 4° from [101] and 4.91 along b, with a root mean square of 5.22. On their own k-mesh, these sums have 0.31 states per eV and atom at the Fermi level.", "The resistivity times λ is 11.6 × 10⁻¹⁶ Ω m² at 10° from [10−1], 13.9 at 8° from [101] and 15.2 along b, with a harmonic mean of 13.4."]}, "run_times": {"this_property": ["r²SCAN single point with band energies, 6 runs (9 atoms, 384 k-points): from 11 s (bands at 164 k-points) to 21 s (bands at 320 k-points) on 16 vCPUs (AMD EPYC), summing to 1.7 min.", "BoltzTraP2, band interpolation and Boltzmann transport, 3 runs (9 atoms, 5 bands): from 9 s (164 irreducible k-points) to 12 s (1,214 irreducible k-points) on 4 vCPUs (Intel Xeon), summing to 30 s.", "Together these used 29 vCPU-minutes."]}}